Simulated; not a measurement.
{"step": "chain-C6* → CCCC* + C2*", "abbreviations": {"chain-C6": "a chain of bare carbon atoms, C6"}, "face": "NiAl(110)", "about": "Part of a survey of atoms and small clusters of C, B, Si and P, some with N or O, which a precursor or co-reactant might leave in the thermal atomic layer deposition of NiAl on itself. The slab was cut from the crystal at rev-vdW-DF2's lattice (a = 2.881 Å), and is 6.2 Å thick, with its lowest 50% of atoms held and Al and Ni outermost. In rev-vdW-DF2 it had the lowest surface energy of 8 endings of 5 low-index faces that aren't polar, each in its smallest cell, at chemical potentials midway between those of the film's equilibria with its two neighbouring solids. In rev-vdW-DF2's tests of this slab with Cl, CO and an adatom, a finer k-mesh than the energies' moved an energy of adsorption by up to 0.02 eV (1.2%), a wider cell (where the site was the same) by 0.01 eV (1.1%), and more held layers by 0.04 eV (2.9%), where the percentages are of those energies' mean size.", "method": "Plane-wave PAW DFT in our DFT code. rev-vdW-DF2 made the structures and vibrations, from starts that learned potentials proposed, and r²SCAN+rVV10, optB88-vdW and RPBE are single points on those structures. optB88-vdW is close kin to rev-vdW-DF2, so their agreement shows little, and RPBE has no dispersion, so it binds large fragments too weakly. A star marks what is adsorbed. Each fragment is alone in its cell on a clean face, where a film that grows is crowded and rough. Energies are electronic, with no zero-point energy unless they say so. The slab is Al32Ni32, with its lowest 32 atoms held, in a cell of 0.94 nm² by 22.5 Å, with a dipole correction. Its k-mesh is 2×2 shifted for structures and 3×3 for energies, which are extrapolated from a Gaussian smearing of 0.2 eV. Each energy had a search for lower electronic states. rev-vdW-DF2's also tested for a magnet, and the other methods have spin only where it found one. Wavenumbers are with the slab held still, so by the reduced mass the stretch of a bond to one of its atoms is too low, by up to about half where that atom is much the lighter. Reactants and products are each at their lowest found, and apart, from runs that aren't among those timed here. Atoms count as bonded within 1.22 times the sum of their covalent radii plus 0.1 Å, and hollows of different stacking aren't told apart.", "search": "The learned potential PET-MAD began 18 scans and 40 guesses with the bonds half made, and refined the lowest, which it also tried at 24 other places. Another learned potential climbed from 32 copies of the lowest tops. DFT tried 3 of the lowest paths, and a lower one may exist. Moves between sites and conformers are taken to be faster than the step. One calculator jumped between all these structures, which is the likely cause of any warning on its trajectory's energy.", "known_errors": ["Against 15 barriers of small molecules on Ru, Rh, Ir and NiAl, derived from measurements (three are those of functionals that match molecular beams, one of them RPBE), the mean absolute error was 0.41 eV (46% of the mean size) in rev-vdW-DF2, 0.50 (55%) in r²SCAN+rVV10, 0.35 (39%) in optB88-vdW and 0.16 (18%) in RPBE. On average rev-vdW-DF2 put the 7 from the gas 0.56 eV (77%) too low, the 5 splittings on the surface 0.29 eV (31%) too low and the 3 recombinations 0.28 eV (22%) too high. In rev-vdW-DF2, 29 differences between them of over 0.2 eV (0.87 on average) were 58% off, and 86% had the right sign. So rev-vdW-DF2 missed our pass mark (0.2 eV and 25%, with differences under 50% off and 85% right in sign). RPBE met it. Trends between faces are barely tested. No measured case had a halogen, a precursor or a large ligand, or was on Mo or a silicide.", "No measured case had B, Si, P, a bare cluster or a C–C scission, and the error in an energy of formation grows with each atom.", "A random 162 steps were searched again on PET-MAD alone, about three times as hard and from another seed. In rev-vdW-DF2 its top was over 0.1 eV lower (about 14% of a typical barrier) in 24, and that much higher in 11. Only 10 of the lower ones were converged saddles that lead to the products, and those were at most 0.5 eV lower.", "As a test of the program alone, VASP made r²SCAN+rVV10 single points on the same structures for 1099 steps of smaller fragments without spin. Its barriers differed from our DFT code's by a mean 0.004 eV (0.6% of their mean size), and by at most 0.03."], "outcome": "The top is a saddle that was converged on DFT's forces, with a negative curvature along its mode. DFT relaxations from its two sides gave the structures before and after it. Those could stop at 0.05 eV/Å, so either may be a shelf and no true minimum.", "top_above_the_reactants_eV": {"rev-vdW-DF2": 1.16, "r²SCAN+rVV10": 1.05, "optB88-vdW": 1.17, "RPBE": 1.53, "range": "0.48 eV, 39% of their mean size (0.12 eV without RPBE)"}, "reaction_energy_eV": {"rev-vdW-DF2": 0.22, "r²SCAN+rVV10": -0.03, "optB88-vdW": 0.13, "RPBE": 0.5, "range": "0.53 eV, 241% of their mean size (0.25 eV without RPBE)", "signs": "too near zero to tell"}, "rates": {"about": "By transition-state theory, at kT/h over the highest in free energy of the top and the two sides, with no tunnelling, diffusion or count of equivalent paths. Where two fragments meet, a constant is per site, and is to be multiplied by both coverages. The adsorbate's atoms vibrate harmonically on a rigid slab, with imaginary modes and those under 50 cm⁻¹ raised to that, which understates the entropy of what is loosely bound.", "°C": [200, 300, 400], "forward": {"rev-vdW-DF2_zero_point_change_to_the_top_eV": -0.03, "rev-vdW-DF2_prefactor_over_the_top_at_300_°C_per_s": "3.0e+11", "log10_rate_constant_per_s": {"rev-vdW-DF2": [-0.5, 1.5, 3.0], "r²SCAN+rVV10": [0.8, 2.6, 3.9], "optB88-vdW": [-0.6, 1.5, 3.0], "RPBE": [-4.4, -1.6, 0.3], "range": [5.2, 4.2, 3.6], "range_without_RPBE": [1.4, 1.1, 0.9]}}, "backward": {"rev-vdW-DF2_zero_point_change_to_the_top_eV": -0.02, "rev-vdW-DF2_prefactor_over_the_top_at_300_°C_per_s": "2.8e+12", "log10_rate_constant_per_s": {"rev-vdW-DF2": [2.6, 4.3, 5.5], "r²SCAN+rVV10": [1.3, 3.2, 4.6], "optB88-vdW": [1.7, 3.5, 4.9], "RPBE": [1.8, 3.6, 4.9], "range": [1.3, 1.1, 0.9], "range_without_RPBE": [1.3, 1.1, 0.9]}}}, "in_rev-vdW-DF2": {"apart": {"chain-C6*": "C to 1 Al and 2 Ni (×2); C to 1 Ni (×2)", "C2*": "C to 1 Al and 2 Ni (×2)", "CCCC*": "C to 2 Al and 1 Ni (×2); C to 1 Al and 1 Ni (×2)"}, "along_the_path": {"before": {"eV_against_the_top_on_the_structures_mesh": -1.02, "parting_C2–C3_Å": 1.44, "bonded": "C to 2 Al and 2 Ni (×2); C to 1 Al and 1 Ni (×3); C to 1 Ni"}, "top": {"eV_against_the_top_on_the_structures_mesh": 0.0, "parting_C2–C3_Å": 2.07, "bonded": "C to 1 Al and 2 Ni (×3); C to 1 Al and 1 Ni (×2); C to 1 Ni"}, "after": {"eV_against_the_top_on_the_structures_mesh": -0.71, "parting_C2–C3_Å": 3.08, "bonded": "C to 1 Al and 2 Ni (×4); C to 1 Al and 1 Ni (×2)"}}, "at_the_top": {"bonds_to_the_slab_Å": {"C1–Al(s)": [1.93], "C1–Ni(s)": [2.05, 2.12], "C2–Al(s)": [2.02], "C2–Ni(s)": [2.04], "C3–Al(s)": [1.98], "C3–Ni(s)": [1.98, 2.28], "C4–Ni(s)": [2.09], "C4–Al(s)": [2.11], "C5–Ni(s)": [2.03], "C6–Ni(s)": [1.88, 2.27], "C6–Al(s)": [2.18]}, "own_bonds_Å": {"C1–C2": 1.32, "C3–C4": 1.42, "C4–C5": 1.42, "C5–C6": 1.29}, "bader_charge_e": -3.84, "bader_charges_e": {"C1": -0.88, "C2": -0.69, "C3": -0.72, "C4": -0.49, "C5": -0.39, "C6": -0.67}, "work_function_eV": {"clean": 4.89, "with_it": 5.06}, "d_band_centre_of_the_bonded_atoms_when_clean_eV": -1.53, "largest_move_of_a_slab_atom_Å": 0.29, "wavenumbers_cm-1": "381i 202 246 260 353 363 382 396 402 413 463 471 516 570 944 1162 1523 1686", "structure_Å": "C1 0.00 0.00 1.17; C2 -0.80 1.04 1.30; C3 0.39 2.74 1.25; C4 1.79 2.64 1.48; C5 2.49 3.87 1.59; C6 3.02 4.96 1.14; Al(s) 1.30 -0.97 0.12; Ni(s) 0.40 1.49 -0.29; Ni(s) -1.38 -0.81 -0.11; Al(s) -2.36 1.61 0.16; Al(s) -0.74 3.96 0.18; Ni(s) 1.72 3.77 -0.28; Al(s) 2.90 1.37 0.22; Al(s) 4.50 3.86 0.00; Ni(s) 3.66 6.29 -0.02"}}, "run_times": ["a search for a fragment's poses with the learned potential PET-MAD (70 atoms): 720 s on 16 vCPUs (Intel Xeon).", "a search for a step's saddles with the learned potential PET-MAD (70 atoms): 618 s on 16 vCPUs (Intel Xeon).", "rev-vdW-DF2 search for a saddle and its ends in our DFT code, with the learned potential PET-MAD choosing the steps (70 atoms): 914 s on 16 vCPUs (Intel Xeon).", "rev-vdW-DF2 relaxation of a slab in our DFT code (64 atoms): 23 s on 16 vCPUs (AMD EPYC).", "rev-vdW-DF2 single point on a slab in our DFT code, with a search for lower electronic states, 3 runs (64 to 70 atoms): 11 to 150 s each on 16 vCPUs (AMD EPYC).", "r²SCAN+rVV10 single point on a slab in our DFT code, with a search for lower electronic states, 2 runs (64 to 70 atoms): 71 to 190 s each on 16 vCPUs (AMD EPYC, Intel Xeon).", "optB88-vdW single point on a slab in our DFT code, with a search for lower electronic states, 2 runs (64 to 70 atoms): 18 to 24 s each on 16 vCPUs (AMD EPYC).", "RPBE single point on a slab in our DFT code, with a search for lower electronic states, 2 runs (64 to 70 atoms): 17 to 19 s each on 16 vCPUs (AMD EPYC).", "searches for saddles and their ends with a learned potential, and not DFT (70 atoms): 17 s on one shared H100.", "rev-vdW-DF2 force constants of an adsorbate by finite differences in our DFT code (70 atoms): 417 s on 16 vCPUs (Intel Xeon)."]}